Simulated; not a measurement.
{"formula": "SrAu2GeSe2S2", "space_group": "C2", "property": "refractive index and optical absorption", "method": {"name": "r²SCAN+rVV10 by independent particles, moved to HSE06's gap, without excitons, local fields, phonons or spin–orbit coupling", "program": "dft", "known_error": "In our tests on 54 crystals with direct gaps over 1.2 eV, it missed the refractive index measured below the gap by 3% on average, while Abbe numbers were about a quarter too high, and absorption near the edge was often only half the measured."}, "notes": ["If p, d or f levels of Au form a band edge, spin–orbit coupling mixes them, which can brighten a weak or forbidden transition, though not one that parity forbids, and can shrink the spread between polarisations.", "The onsets share the error of HSE06's gap. In our tests on 150 semiconductors to which it gave 1 to 4 eV, HSE06 missed the measured gap by 0.3 eV on average, and was up to about 1 eV too narrow in ionic ones.", "Coordinates of k are in the reciprocal axes of the conventional cell."], "caution": "Some of these results are doubtful; see the notes after them.", "structure": {"cell": {"a": 10.358, "b": 7.616, "c": 6.485, "beta": 128.1}, "sites": [["Sr", "2a", 0, 0, 0], ["Au", "2b", 0, 0.3077, 0.5], ["Au", "2b", 0, 0.694, 0.5], ["Ge", "2a", 0, 0.5133, 0], ["Se", "4c", 0.1757, 0.3285, 0.9761], ["S", "4c", 0.1581, 0.6838, 0.3571]], "relaxed_in": "r²SCAN+rVV10", "starting_structure": "a calculated one from the Open Quantum Materials Database"}, "values": {"refractive_index_at_long_wavelengths": 2.64, "electronic_permittivity": 6.95, "refractive_index_at_589_nm": 2.89, "refractive_index_at_589_nm_by_polarisation": {"along b": 2.71, "at 4° from a": 2.93, "nearly perpendicular to the ab plane": 3.01}, "birefringence_at_long_wavelengths": 0.227, "birefringence_at_589_nm": 0.291, "abbe_number": null, "onset_of_direct_absorption_at_1_per_μm_eV": 2.57, "onset_above_band_gap_eV": 1.12, "onset_of_direct_absorption_at_10_per_μm_eV": 2.96, "direct_absorption_at_589_nm_per_μm": 0.31, "efficiency_of_an_ideal_solar_cell_0.5_μm_thick_by_direct_absorption_percent": 10.4}, "ground_state": {"method": "r²SCAN+rVV10", "program": "dft", "energy_above_hull_meV_per_atom": 55, "magnetic_order": "none"}, "notes_on_the_results": {"notes": ["Every transition is moved up by 0.49 eV, which makes the least direct gap 1.59 eV, as in HSE06. The band gap in HSE06 is 1.45 eV, and without phonons nothing is absorbed between the two.", "The transition across r²SCAN+rVV10's least direct gap, at the zone-boundary point k = (1, 0, 0), is weak: its Kane energy 2|p|²/m is 0.10 eV, as a mean over polarisations. The first transition at that point whose mean Kane energy is 1 eV or more lies 1.44 eV higher.", "Direct absorption that is under 1 per μm, but can still matter in a thick piece, begins at the least direct gap of 1.59 eV.", "Some polarisation reaches 1 per μm at 2.49 eV, and at 2.60 eV all of them do, a spread of 0.11 eV. The first polarisation lies along b and the last at 23° from a, 90° apart.", "Up to 9 eV, the mean ε₂, smoothed by 0.1 eV, has peaks of 3.7 at 3.1 eV, 8.4 at 4.0 eV and 9.0 at 5.3 eV.", "Light of 589 nm lies above the direct gap, so the index there is the real part of a complex one, which we haven't tested and which can change fast with the wavelength. The mean index rises by 0.2725 from 656 to 486 nm, for an Abbe number of 6.9, which doesn't count, since the crystal absorbs at or near those wavelengths.", "Sunlight (AM1.5G) offers 31.0 mA/cm² above the band gap of 1.45 eV, of which a film 500 nm thick on a mirror, with no reflection at its front, absorbs 10.1 by direct transitions. With only the radiative loss of a perfect absorber with that gap, a film's efficiency would be 10.4%.", "Spin–orbit coupling, which is left out, narrows the least direct gap by 0.05 eV, and may move the onsets by as much.", "The remaining notes are on the crystal's structure and ground state.", "At its size, the gap in r²SCAN+rVV10 is typically 20 to 40% too narrow, by our tests, and can be under half the real one."]}, "run_times": {"this_property": ["HSE06 single point with band energies (8 atoms, 100 k-points, bands at 2 k-points): 33 s on 16 vCPUs (AMD EPYC).", "r²SCAN+rVV10 single point with independent-particle optics (8 atoms, 180 k-points, 96 bands, k·p interpolation between the k-points): 75 s on 4 vCPUs (AMD EPYC).", "r²SCAN+rVV10 single point with independent-particle optics (8 atoms, 180 k-points, 1 k-point for the optics, 18 empty bands): 44 s on 4 vCPUs (AMD EPYC).", "Together these used 17 vCPU-minutes."]}}